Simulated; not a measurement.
{"formula": "BaLu2Si3O10", "space_group": "P2_1/m", "property": "effective masses", "method": {"name": "r²SCAN without spin–orbit coupling or phonons, as the bare bands' conductivity masses, averaged over each edge's carriers at 300 K", "program": "The DFT code and BoltzTraP2 26.3.1", "known_error": "We have no test on bands as narrow as its holes', whose masses depend strongly on the functional, and whose real carriers often hop as small polarons, while in our tests the electrons' masses of 12 semiconductors were 8% off HSE06's."}, "notes": ["A carrier's mass is the harmonic mean over directions.", "The distance to the next band is the least at one k-point, among the states within 0.1 eV of the edge.", "r²SCAN puts lutetium's filled 4f level too high, so it may form the valence top here or mix into it, where a real crystal's doesn't.", "The remaining notes are on the crystal's structure and ground state.", "The gap in r²SCAN is typically 20 to 30% too narrow, by our tests."], "values": {"electron_mass_mₑ": 0.46, "electron_masses_by_direction_mₑ": {"at 10° from [101]": 0.41, "at 4° from [10−1]": 0.49, "along b": 0.5}, "electron_density_of_states_mass_mₑ": 0.46, "effective_density_of_conduction_states_at_300_K_per_cm3": 7.7e+18, "conduction_bottom_at": "Γ", "distance_to_the_next_conduction_band_eV": 0.58, "hole_mass_mₑ": 8.9, "hole_masses_by_direction_mₑ": {"at 12° from [10−1]": 7.4, "along b": 8.2, "at 2° from [101]": 13}, "hole_density_of_states_mass_mₑ": 8.2, "effective_density_of_valence_states_at_300_K_per_cm3": 5.8e+20, "valence_top_at": "Γ", "distance_to_the_next_valence_band_eV": 0.0}, "structure": {"cell": {"a": 5.363, "b": 12.13, "c": 6.787, "beta": 106.75}, "sites": [["Ba", "2e", 0.2403, 0.25, 0.4811], ["Lu", "4f", 0.1541, 0.6004, 0.1812], ["Si", "2e", 0.421, 0.25, 0.0127], ["Si", "4f", 0.3043, 0.5588, 0.7122], ["O", "2e", 0.1242, 0.25, 0.8644], ["O", "2e", 0.6366, 0.25, 0.8889], ["O", "4f", 0.1035, 0.5474, 0.8535], ["O", "4f", 0.1579, 0.6192, 0.4984], ["O", "4f", 0.4415, 0.0566, 0.6929], ["O", "4f", 0.4538, 0.1427, 0.1637]], "relaxed_in": "r²SCAN", "starting_structure": "a calculated one from the Materials Project"}, "ground_state": {"method": "r²SCAN", "program": "dft", "energy_above_hull_meV_per_atom": 0, "magnetic_order": "none"}, "run_times": {"this_property": ["r²SCAN single point with band energies, 5 runs (32 atoms, 24 k-points): from 20 s (bands at 44 k-points) to 60 s (bands at 320 k-points) on 16 vCPUs (AMD EPYC), summing to 3.6 min.", "r²SCAN single point with band energies (32 atoms, 24 k-points, bands at 5 k-points): 28 s on 4 vCPUs (AMD EPYC).", "BoltzTraP2, band interpolation and Boltzmann transport (32 atoms, 10 bands, 498 irreducible k-points): 19 s on 4 vCPUs (AMD EPYC).", "Together these used 62 vCPU-minutes."]}}